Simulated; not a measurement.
{"formula": "AcMg2Au", "space_group": "Cmcm", "property": "electric field gradients and quadrupole couplings", "method": {"name": "r²SCAN", "program": "dft", "known_error": "These runs use's own PAW data, which differ from the ground state's."}, "notes": ["The gradients are for atoms at rest. Vzz is the tensor's principal value of largest size. A coupling is the size of eQVzz/h, for the isotope's tabulated quadrupole moment Q (Stone, IAEA, INDC(NDS)-0833, 2021).", "Spin–orbit coupling is left out, which can move the gradients at and beside Au. In our tests it moved some heavy elements' by next to nothing, and Bi's in Bi₂Se₃ by over half.", "We haven't compared a gradient at Ac with measurement, so the known error doesn't cover it."], "caution": "Some of these results are doubtful; see the notes after them.", "structure": {"cell": {"a": 4.6, "b": 11.074, "c": 8.258}, "sites": [["Ac", "4c", 0, 0.0557, 0.25], ["Mg", "8f", 0, 0.342, 0.0569], ["Au", "4c", 0, 0.7699, 0.25]], "relaxed_in": "r²SCAN", "starting_structure": "a calculated one from the Open Quantum Materials Database"}, "values": {"sites": {"Ac": {"Vzz_1e21_V_per_m2": 20.0, "asymmetry": 0.32}, "Mg": {"Vzz_1e21_V_per_m2": 0.73, "asymmetry": 0.94, "isotope": "25Mg", "quadrupole_coupling_size_MHz": 3.52, "highest_NQR_line_MHz": 0.939}, "Au": {"Vzz_1e21_V_per_m2": 26.8, "asymmetry": 0.18, "Vzz_axis": "along b", "isotope": "197Au", "quadrupole_coupling_size_MHz": 354, "highest_NQR_line_MHz": 178}}}, "ground_state": {"method": "r²SCAN", "program": "dft", "energy_above_hull_meV_per_atom": 0, "magnetic_order": "none"}, "notes_on_the_results": {"notes": ["By Löwdin's projections in the DFT code, Au's d orbitals hold 9.68 electrons, and dxy + dx²−y² − (dxz + dyz)/2 − dz² is +0.04, with z along the axis of Vzz. These counts move charge from anions to cations, so they compare only between sites with like neighbours, and to about 0.03 electron. A positive imbalance makes Vzz more positive, but uneven p orbitals, which aren't counted, often outweigh it.", "The gradient at Au is less sure than the known error says. Those of linear gold(I) were 11 to 38% too small, and those of square-planar gold(III) up to 1.9 mm/s off, most of all where the measured one is near zero.", "At Ac and Mg, a coarser mesh of k-points may change the gradient by up to a quarter, or by 0.04 × 10²¹ V/m² where it is small.", "Where the asymmetry is near 1, Vzz's sign and axis say little."]}, "run_times": {"this_property": ["r²SCAN single point with electric field gradients (8 atoms, 1,920 k-points): 2.6 min on 4 vCPUs (Intel Xeon).", "r²SCAN single point with electric field gradients on a coarser k-mesh as a check (8 atoms, 864 k-points): 93 s on 4 vCPUs (Intel Xeon).", "r²SCAN single point (8 atoms, 480 k-points): 24 s on 4 vCPUs (AMD EPYC).", "Together these used 18 vCPU-minutes."]}}